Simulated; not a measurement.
{"formula": "Pd4AgSn", "space_group": "C2/m", "property": "orbital make-up of the electronic states", "method": {"name": "r²SCAN, with Löwdin's projections of the states", "program": "our DFT code", "known_error": "In our tests on 61 crystals, our DFT code and VASP agreed within 0.05 eV on a centre and 1 point on a share nine times in ten, but another choice of orbitals often changes a share by 10 to 60% of itself, and typically moves a centre by 0.1 eV, or by 0.3 for an early metal's d and 0.7 for a metal's p."}, "notes": ["Our DFT code projects the states on free atoms' orbitals, made orthogonal by Löwdin's method, and our own script averages over energy, so counts and shares are approximate.", "A shell's centre is the mean energy of the middle 80% of its filled states, over all its element's atoms, and its marks are the means around their 10% and 90% points. Its count includes its share of the bonds, so a formally empty shell has one too.", "Energies are from the Fermi level, and states are counted down to −12 eV, or −17 for Sn 5s and Sn 5p. A shell may have gaps between its marks, so its centre is a mean and needn't be a level. Weight in a distant band can pull a mark far out, and the centre too.", "Densities of states are of both spins, and are converged to about 5%, except beside narrow peaks and in dips. Those at the Fermi level are averaged over about 0.1 eV, so beside a steep edge they take in its tail.", "The rest of the states lies in shells that aren't named, such as most elements' outer s, or in no orbital, as between the atoms. Most metals' empty p shells aren't projected on, so their neighbours' counts and shares take in part of that weight.", "These states are calculated without spin–orbit coupling, which would split Sn 5p."], "structure": {"cell": {"a": 8.971, "b": 3.889, "c": 5.812, "beta": 108.41}, "sites": [["Pd", "4i", 0.3333, 0, 0.1693], ["Pd", "4i", 0.3366, 0, 0.6656], ["Ag", "2a", 0, 0, 0], ["Sn", "2c", 0, 0, 0.5]], "relaxed_in": "r²SCAN", "starting_structure": "a calculated one from the Alexandria database"}, "values": {"filled_shells": {"Pd 4d": {"electrons_per_atom": 9.4, "centre_eV": -2.55, "lower_mark_eV": -4.7, "upper_mark_eV": -0.9}, "Ag 4d": {"electrons_per_atom": 9.8, "centre_eV": -4.7, "lower_mark_eV": -5.6, "upper_mark_eV": -2.4}, "Sn 5s": {"electrons_per_atom": 1.4, "centre_eV": -8.14, "lower_mark_eV": -9.5, "upper_mark_eV": -2.0}, "Sn 5p": {"electrons_per_atom": 2.5, "centre_eV": -4.16, "lower_mark_eV": -5.9, "upper_mark_eV": -1.0}}, "states_at_the_fermi_level_per_eV_per_atom": 0.38, "mean_states_per_eV_per_atom_in_ranges_from_the_fermi_level": {"−1.5 to 0 eV": 1.22, "−0.3 to 0 eV": 0.42, "0 to 0.3 eV": 0.34, "0 to 1.5 eV": 0.32}, "shares_at_the_fermi_level_percent": {"Pd 4d": 54, "Sn 5p": 15, "Sn 5s": 6, "Ag 4d": 3, "the rest": 23}, "states_at_the_fermi_level_per_eV_per_atom_of_its_element": {"Pd 4d": 0.3, "Ag 4d": 0.062, "Sn 5s": 0.14, "Sn 5p": 0.33}}, "ground_state": {"method": "r²SCAN", "program": "our DFT code", "energy_above_hull_meV_per_atom": 54, "magnetic_order": "none"}, "notes_on_the_results": {"notes": ["Within 1.5 eV of the Fermi level the density of states, per eV and atom and averaged over about 0.1 eV, is highest (1.96) at −0.90 eV. Within 1.5 eV of the Fermi level it is lowest (0.30) at +1.05 eV."]}, "run_times": {"this_property": ["Our DFT code, r²SCAN single point with density of states (6 atoms, 700 k-points, 4,332-point k-mesh for the density of states): 41 s on 16 vCPUs (AMD EPYC)."]}}